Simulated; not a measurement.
{"formula": "Gd2Mo3O12", "space_group": "Pba2", "property": "lattice thermal conductivity", "of": {"temperature_K": 300}, "method": {"name": "the phonons' Boltzmann equation with three-phonon, four-phonon and isotope scattering but none by spins, and wave-like tunnelling between branches, on forces from r²SCAN", "program": "The DFT code, phono3py 4.13 and FourPhonon 1.3, with our own scripts for the force constants", "known_error": "In our test of r²SCAN near 300 K on 7 crystals with such strongly damped phonons, it was typically a factor of 1.4 from the measured value, and mostly too low. None of those was a metal or a magnet, or held hydrogen."}, "notes": ["The conductivity is a mean over directions, for the perfect lattice as it is at 0 K, whether or not that survives to this temperature.", "The force constants were fitted to the forces in 70 randomly displaced supercells, with Born charges found by perturbation theory with PBEsol+U, on the crystal as relaxed in that, with a U of 4.38 eV on Mo.", "The strongest bonds set the cubic forces' share, which says little of a loosely held atom.", "The carriers' medians are weighted by the heat that each mode carries, and that of the free path needn't be the product of the other two. These medians follow whichever modes still carry the heat, so more scattering can raise them.", "Branches are counted from the lowest at each wavevector.", "The phonons' mesh has 75 wavevectors, and a listed mode's share of the heat is that of all its equivalent wavevectors together. The modes nearest Γ also stand for the longer waves that the mesh misses, so their shares, and those of the lowest frequencies, depend on the mesh. The four-phonon rates are sampled at random, so the lifetime and share of a mode that is scattered mostly that way can be far off.", "Tunnelling between branches is in the conductivity, and is left out of the shares of the heat and of the medians.", "An element's sites are numbered in the order in which the structure lists them.", "The heat capacity and the diffusivity too are the vibrations' alone.", "Wavevectors q are in the reciprocal axes of the conventional cell.", "The remaining notes are on the crystal's structure and ground state.", "A real form can lie above another if it is made at high pressure or temperature. DFT can also misrank two forms, as r²SCAN puts rutile above anatase, and hcp Co above bcc.", "In a wide-gap oxide of Ti, V, Nb, Ta, Mo or W, the gap in r²SCAN is typically 0 to 15% below the measured edge of absorption, by our tests.", "r²SCAN can choose the wrong magnetic order, or give one to a crystal that really has none."], "caution": "Some of these results are doubtful; see the notes after them.", "structure": {"cell": {"a": 10.443, "b": 10.404, "c": 10.712}, "sites": [["Gd", "4c", 0.0049, 0.1889, 0], ["Gd", "4c", 0.1886, 0.4924, 0.4744], ["Mo", "4c", 0.0123, 0.2056, 0.3808], ["Mo", "4c", 0.2069, 0.5031, 0.0944], ["Mo", "4c", 0.2426, 0.7419, 0.7376], ["O", "4c", 0.0058, 0.6288, 0.4261], ["O", "4c", 0.0108, 0.1924, 0.2178], ["O", "4c", 0.117, 0.384, 0.0178], ["O", "4c", 0.125, 0.8165, 0.8308], ["O", "4c", 0.1282, 0.9934, 0.0464], ["O", "4c", 0.1121, 0.8859, 0.4461], ["O", "4c", 0.1442, 0.1696, 0.8371], ["O", "4c", 0.1544, 0.6587, 0.057], ["O", "4c", 0.1644, 0.1568, 0.4323], ["O", "4c", 0.1709, 0.623, 0.6439], ["O", "4c", 0.1822, 0.3548, 0.6393], ["O", "4c", 0.1959, 0.4775, 0.2559]], "relaxed_in": "r²SCAN", "starting_structure": "a measured one from the Crystallography Open Database"}, "values": {"conductivity_W_per_m_K": 0.83, "conductivity_by_axis_W_per_m_K": {"a": 0.89, "b": 0.87, "c": 0.73}, "isotopically_pure_conductivity_W_per_m_K": 0.84, "conductivity_in_100_nm_grains_W_per_m_K": 0.76, "conductivity_by_axis_within_one_100_nm_grain_W_per_m_K": {"a": 0.8, "b": 0.79, "c": 0.71}, "frequency_below_which_heat_is_carried_in_100_nm_grains_cm-1": {"50%": 31, "90%": 229}, "percent_of_heat_by_the_lowest_three_branches_in_100_nm_grains": 64, "lattice_thermal_diffusivity_mm2_per_s": 0.45, "isochoric_heat_capacity_MJ_per_m3_K": 1.83, "heat_carriers": {"median_free_path_nm": 15, "median_speed_km_per_s": 2.2, "median_lifetime_ps": 6.0, "percent_of_heat_capacity_that_carries_half_the_heat": 0.22}, "frequency_below_which_heat_is_carried_cm-1": {"50%": 27, "90%": 178}, "percent_of_heat_by_frequency_cm-1": {"0 to 50": 74, "50 to 100": 10, "100 to 150": 4, "150 to 200": 2, "200 to 250": 1, "250 to 300": 1, "300 to 350": 3, "over 350": 4}, "percent_of_heat_by_branch": {"1": 38, "2": 25, "3": 9, "4": 1, "5": 1, "6": 1, "7 to 204": 26}, "modes_that_carry_the_most_heat": [{"branch": 1, "at": "q = (1/5, 0, 0)", "equivalent_wavevectors": 2, "frequency_cm-1": 16, "speed_km_per_s": 2.4, "lifetime_ps": 43, "percent_of_heat": 10.1}, {"branch": 2, "at": "q = (1/5, 1/5, 0)", "equivalent_wavevectors": 4, "frequency_cm-1": 22, "speed_km_per_s": 2.3, "lifetime_ps": 16, "percent_of_heat": 6.5}, {"branch": 2, "at": "q = (0, 1/5, 0)", "equivalent_wavevectors": 2, "frequency_cm-1": 17, "speed_km_per_s": 2.6, "lifetime_ps": 23, "percent_of_heat": 6.2}, {"branch": 1, "at": "q = (0, 1/5, 0)", "equivalent_wavevectors": 2, "frequency_cm-1": 16, "speed_km_per_s": 2.4, "lifetime_ps": 25, "percent_of_heat": 5.8}, {"branch": 1, "at": "q = (1/5, 1/5, 0)", "equivalent_wavevectors": 4, "frequency_cm-1": 22, "speed_km_per_s": 2.2, "lifetime_ps": 14, "percent_of_heat": 5.6}, {"branch": 3, "at": "q = (1/5, 0, 0)", "equivalent_wavevectors": 2, "frequency_cm-1": 26, "speed_km_per_s": 3.7, "lifetime_ps": 6.2, "percent_of_heat": 3.5}, {"branch": 2, "at": "q = (1/5, 0, 0)", "equivalent_wavevectors": 2, "frequency_cm-1": 17, "speed_km_per_s": 2.5, "lifetime_ps": 13, "percent_of_heat": 3.5}, {"branch": 1, "at": "q = (0, 0, 1/3)", "equivalent_wavevectors": 2, "frequency_cm-1": 23, "speed_km_per_s": 2.0, "lifetime_ps": 11, "percent_of_heat": 3.4}], "heat_capacity_weighted_anharmonic_linewidth_percent_of_frequency": 6.9, "that_linewidth_without_four_phonon_scattering_percent": 3.6, "cubic_forces_at_classical_thermal_displacements_percent_of_harmonic": 14, "four_phonon_percent_of_heat_carrying_phonons_scattering": 38, "tunnelling_percent_of_conductivity": 61}, "ground_state": {"method": "r²SCAN", "program": "dft", "energy_above_hull_meV_per_atom": 9, "magnetic_order": "antiferromagnetic", "kind_of_order_is_decided_in_this_method": false}, "notes_on_the_results": {"notes": ["The forces are those of the antiferromagnetic state that was calculated, at 0 K. Its spins then have less symmetry than the crystal, so the fit averages the force constants over their domains, and misses the harmonic forces by 0.2%. Heat that the spins carry is left out, and so is their scattering of phonons. That scattering would lower the lattice's part, above all where the spins are disordered. In our test at 300 K, MnF₂, MnO and MnTe, and NiO and Fe₂O₃ with a U, came out at 0.7 to 1.4 times their measured conductivities, but Cr₂O₃ at 3.4 times.", "The conductivity would be 34% higher without four-phonon scattering, and unchanged in the relaxation-time approximation.", "Our own correction for the longest sound waves, which phono3py's mesh samples poorly, gives 7% of the conductivity.", "The grains' walls are taken to scatter every phonon. The conductivity in grains includes 0.50 W/(m K) of tunnelling, which was calculated again with the walls' scattering added to the modes' widths. The values by axis within one grain include tunnelling.", "Tunnelling isn't calculated again for the mean values without four-phonon scattering and with one isotope of each element, but is held at 0.50 W/(m K).", "By the fitted force constants, the lowest optical mode at Γ is 40 cm⁻¹, with 63% of its kinetic energy on O (15% on O2 and 12% on O6), 22% on Gd (19% on Gd2) and 15% on Mo (10% on Mo2); and the lowest mode of the waves that double the cell, at q = (0, 0, 1/2), is 30 cm⁻¹, moving the atoms mostly along b, with 41% of its kinetic energy on Gd (23% on Gd2 and 19% on Gd1), 31% on Mo (15% on Mo1) and 28% on O. Under 40 cm⁻¹ the fit can be off by tens of cm⁻¹, and can hide a weak instability. A mode can be low because its atoms are heavy, so these shares needn't show which atom is held most loosely.", "At 300 K its phonons are strongly damped. Heat then also shifts their frequencies, which is left out, and can change the value by a third or more.", "The widths and the four-phonon share may be too high, and the conductivity too low, since the crystal has stiff bonds, with phonons up to 993 cm⁻¹, and where such bonds swing, as in a molecular ion, this method can overstate four-phonon scattering.", "A separate calculation of its harmonic spectrum, by frozen waves, found no imaginary mode at its own wavevectors.", "The remaining notes are on the crystal's structure and ground state.", "The crystal lies 9 meV per atom above another structure of this formula, a measured one (COD 4002087) in space group C2/c.", "The magnetic order is undecided, since the lowest states are too close to rank with confidence."]}, "run_times": {"this_property": ["Drawing of randomly displaced supercells: 15 s on 4 vCPUs (Intel Xeon).", "r²SCAN single point, 54 runs (spin-polarised): from 46 s (204 atoms, 1 k-point) to 8.2 min (340 atoms, 2 k-points) on 16 vCPUs, summing to 2.8 h.", "r²SCAN single point, 20 runs (spin-polarised): from 4 s (204 atoms, 1 k-point) to 15 s (340 atoms, 4 k-points) on one H100 GPU, summing to 2.3 min.", "PBEsol+U single point (68 atoms, 3×3×3 k-mesh, spin-polarised): 15 min on 4 vCPUs (Intel Xeon Platinum 8259CL).", "PBEsol+U relaxation (68 atoms, 3×3×3 k-mesh, spin-polarised, 6 steps): 11 s on one H100 GPU.", "PBEsol+U single point (68 atoms, 36 k-points, spin-polarised): 2.3 min on 16 vCPUs (AMD EPYC).", "PBEsol+U single point with band energies, 2 runs (68 atoms, 36 k-points, spin-polarised): 2.4 min (bands at 45 k-points) and 8.0 min (bands at 77 k-points) on 16 vCPUs.", "PBEsol+U DFPT permittivity and Born charges with their ground state (68 atoms, 3×3×3 k-mesh, further k-points of its own for the field's response, spin-polarised): 28 s on one H100 GPU.", "phono3py and FourPhonon, phonon Boltzmann transport with three-phonon scattering and randomly sampled four-phonon processes, after a fit of force constants to given forces (68 atoms, 75 three-phonon q-points): 2.4 h on 32 vCPUs (Intel Xeon).", "Together these used 126 vCPU-hours and 3.0 min of an H100."]}}